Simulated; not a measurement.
{"material": "GaN with Yb on 8.33% of the cation sites, stress-free", "series": ["GaN with 4 X on cation sites, in a cell of 48 formula units, stress-free: the element X changes", "GaN with n Yb on cation sites, in a cell of 48 formula units, stress-free: the number n changes"], "method": "Plane-wave PAW DFT in our DFT code, with static nuclei, in a neutral periodic cell of 48 formula units, Ga44Yb4N48. Structures were searched with the learned potential PET-MAD, which also proposed the steps, and relaxed on r²SCAN+rVV10's forces at the k-point (¼, ¼, ¼). Values in r²SCAN, PBEsol and LDA are each relaxed again in that functional, on its own lattice, and HSE06's are single points on the r²SCAN+rVV10 structures. Energies, gaps and charges are taken on four k-points that include Γ, after a search for lower electronic states, which also tries spin in the main method, and in the others if the gap is narrow. A gap is between the last filled and the first empty level there, a defect's included. The smooth cutoff is centred at 570 eV, or 510 eV in HSE06. The cell's size and c/a are free, and it keeps its hexagonal or cubic shape. The cations are in one fixed quasi-random arrangement. The 4f shell of Yb is held in the core. Coordinations are Hoppe's effective ones, with their weighted bond lengths. The layered structure is the wurtzite's own cell, relaxed with each column's mean buckling held at zero, so it needn't be a minimum. Rock salt and zinc blende have a quasi-random arrangement of their own. Two cells' levels are lined up by the mean electrostatic potential at their N atoms. There is no vibrational, surface or interface energy.", "known_errors": ["The checks against measurements give mean differences, for r²SCAN+rVV10 unless another method is named. Our marks were set beforehand. A value's is in brackets, and changes between compositions or stresses have to be within 50% of their size, with 80% going the right way.", "The lattice constant a, against AlScN and GaScN films: 0.8% off on 13 values (mark 1%); the changes are 31% off; 9 of 9 go the right way. This met our marks.", "The ratio c/a, against AlScN, AlBN, GaScN and ZnMgO films: 0.9% off on 20 values (mark 1.5%); the changes are 33% off; 12 of 12 go the right way. This met our marks.", "The HSE06 gap, against AlScN, AlBN, AlYN and ZnMgO films: 12% off on 13 values (mark 10%); the changes are 39% off; 7 of 8 go the right way. This missed our marks.", "The dopant's share past which rock salt is lower than wurtzite, against where it first appears in films: 33% off on 4 values (mark 25%). This missed our marks. It's 49% against 35 to 40% in AlScN, 37% against 58% in ZnMgO, and 19% against 30% in AlCrN.", "Other dopants weren't checked, nor the effects of vacancies or strain.", "VASP's r²SCAN+rVV10 differs by 1% on 7 energies (of 339 meV per formula unit on average).", "In undoped crystals, on 33 energies (of 350 meV per formula unit on average), the differences from the RPA are 3% for r²SCAN+rVV10, 5% for r²SCAN, 9% for PBEsol, 6% for LDA and 4% for HSE06.", "A doped cell's stress-free phases are searched twice, the second time harder. So a lower form may remain.", "Another quasi-random arrangement of the dopants changed 36 energies between phases by 5% on average, and 27 meV per formula unit at most."], "energy_over_the_wurtzite_phase_meV_per_formula_unit": {"layered hexagonal (held flat)": {"r²SCAN+rVV10": 415.4, "r²SCAN": 422.3, "PBEsol": 393.1, "LDA": 407.6, "HSE06": 418.5, "methods_agree_on_the_sign": "yes"}, "rock salt": {"r²SCAN+rVV10": 744.8, "r²SCAN": 800.8, "PBEsol": 711.5, "LDA": 725.1, "HSE06": 812.6, "methods_agree_on_the_sign": "yes"}, "zinc blende": {"r²SCAN+rVV10": 24.7, "r²SCAN": 25.0, "PBEsol": 21.5, "LDA": 20.7, "HSE06": 30.3, "methods_agree_on_the_sign": "yes"}}, "lowest_of_these": {"r²SCAN+rVV10": "wurtzite", "r²SCAN": "wurtzite", "PBEsol": "wurtzite", "LDA": "wurtzite", "HSE06": "wurtzite"}, "changes": {"from": "GaN, stress-free", "the layered hexagonal (held flat) phase's energy over the wurtzite phase's, in meV per formula unit": {"r²SCAN+rVV10": -74.8, "r²SCAN": -73.1, "PBEsol": -75.0, "LDA": -79.4, "HSE06": -71.2, "methods_agree_on_the_sign": "yes"}, "the rock salt phase's energy over the wurtzite phase's, in meV per formula unit": {"r²SCAN+rVV10": -146.5, "r²SCAN": -146.3, "PBEsol": -149.0, "LDA": -155.5, "HSE06": -142.5, "methods_agree_on_the_sign": "yes"}, "the zinc blende phase's energy over the wurtzite phase's, in meV per formula unit": {"r²SCAN+rVV10": 11.0, "r²SCAN": 11.0, "PBEsol": 9.9, "LDA": 9.9, "HSE06": 11.4, "methods_agree_on_the_sign": "yes"}, "the wurtzite phase's gap, in eV": {"r²SCAN+rVV10": 0.02, "r²SCAN": 0.02, "PBEsol": 0.04, "LDA": 0.03, "HSE06": -0.01, "methods_agree_on_the_sign": "too close to tell"}, "the wurtzite phase's last filled and first empty levels, in eV": {"HSE06": [-0.22, -0.24]}}, "phases": {"wurtzite": {"search": "PET-MAD relaxed 51 starts, of which 51 kept this phase, and r²SCAN+rVV10 refined 2.", "r²SCAN+rVV10": {"a_A": 3.224, "c_A": 5.205, "c_over_a": 1.614, "mean_u": 0.379, "least_and_most_buckling_of_a_column_A": [0.51, 0.67], "volume_per_cation_site_A3": 23.43, "by_element": {"Ga": {"coordination": 4.0, "bond_A": 1.951, "bader_charge_e": 1.66}, "Yb": {"coordination": 4.0, "bond_A": 2.162, "bader_charge_e": 1.94}, "N": {"coordination": 3.9, "bond_A": 1.959, "bader_charge_e": -1.68}}}, "r²SCAN": {"a_A": 3.231, "c_A": 5.217}, "PBEsol": {"a_A": 3.229, "c_A": 5.215}, "LDA": {"a_A": 3.198, "c_A": 5.169}, "gap_eV": {"r²SCAN+rVV10": 2.39, "r²SCAN": 2.38, "PBEsol": 1.93, "LDA": 2.16, "HSE06": 3.25}}, "layered hexagonal (held flat)": {"r²SCAN+rVV10": {"a_A": 3.357, "c_A": 4.691, "c_over_a": 1.397, "mean_u": 0.5, "least_and_most_buckling_of_a_column_A": [0.0, 0.0], "volume_per_cation_site_A3": 22.9, "by_element": {"Ga": {"coordination": 3.6, "bond_A": 1.953, "bader_charge_e": 1.69}, "Yb": {"coordination": 4.6, "bond_A": 2.196, "bader_charge_e": 1.95}, "N": {"coordination": 3.6, "bond_A": 1.964, "bader_charge_e": -1.71}}}, "r²SCAN": {"a_A": 3.358, "c_A": 4.736}, "PBEsol": {"a_A": 3.364, "c_A": 4.698}, "LDA": {"a_A": 3.334, "c_A": 4.648}, "gap_eV": {"r²SCAN+rVV10": 1.79, "r²SCAN": 1.76, "PBEsol": 1.32, "LDA": 1.58, "HSE06": 2.6}, "last_filled_and_first_empty_levels'_shifts_from_the_wurtzite_phase_eV": {"HSE06": [0.62, -0.03]}}, "rock salt": {"search": "PET-MAD relaxed 51 starts, of which 51 kept this phase, and r²SCAN+rVV10 refined 2.", "r²SCAN+rVV10": {"a_A": 4.269, "volume_per_cation_site_A3": 19.45, "by_element": {"Ga": {"coordination": 5.9, "bond_A": 2.116, "bader_charge_e": 1.73}, "Yb": {"coordination": 6.0, "bond_A": 2.265, "bader_charge_e": 1.98}, "N": {"coordination": 5.8, "bond_A": 2.125, "bader_charge_e": -1.75}}}, "r²SCAN": {"a_A": 4.279}, "PBEsol": {"a_A": 4.278}, "LDA": {"a_A": 4.239}, "gap_eV": {"r²SCAN+rVV10": 1.13, "r²SCAN": 1.1, "PBEsol": 0.56, "LDA": 0.61, "HSE06": 1.86}, "last_filled_and_first_empty_levels'_shifts_from_the_wurtzite_phase_eV": {"HSE06": [0.37, -1.01]}}, "zinc blende": {"search": "PET-MAD relaxed 51 starts, of which 51 kept this phase, and r²SCAN+rVV10 refined 2.", "r²SCAN+rVV10": {"a_A": 4.543, "volume_per_cation_site_A3": 23.44, "by_element": {"Ga": {"coordination": 4.0, "bond_A": 1.951, "bader_charge_e": 1.64}, "Yb": {"coordination": 4.0, "bond_A": 2.158, "bader_charge_e": 1.92}, "N": {"coordination": 3.9, "bond_A": 1.96, "bader_charge_e": -1.66}}}, "r²SCAN": {"a_A": 4.553}, "PBEsol": {"a_A": 4.55}, "LDA": {"a_A": 4.508}, "gap_eV": {"r²SCAN+rVV10": 2.25, "r²SCAN": 2.25, "PBEsol": 1.79, "LDA": 2.02, "HSE06": 3.1}, "last_filled_and_first_empty_levels'_shifts_from_the_wurtzite_phase_eV": {"HSE06": [-0.02, -0.16]}}}, "r²SCAN+rVV10_structure_of_the_wurtzite_phase": {"cell_A": [[9.673, 0.0, 0.0], [0.0, 11.169, 0.0], [0.0, 0.0, 10.41]], "fractional_positions": {"Ga": "0.9993 0.0018 0.0002; 0.1653 0.2504 0.9989; 0.0013 0.1668 0.2508; 0.1589 0.4150 0.2473; 0.9947 0.9997 0.5006; 0.1608 0.2515 0.5006; 0.9998 0.1672 0.7498; 0.1636 0.4182 0.7531; 0.9985 0.5005 0.9999; 0.1647 0.7495 0.0000; 0.0024 0.6671 0.2505; 0.1604 0.9155 0.2466; 0.9939 0.4984 0.5012; 0.1595 0.7532 0.5006; 0.0004 0.6656 0.7497; 0.1631 0.9162 0.7552; 0.3323 0.0002 0.0026; 0.5004 0.2473 0.0042; 0.3299 0.1713 0.2477; 0.5055 0.4089 0.2500; 0.5058 0.2453 0.4967; 0.3311 0.1616 0.7533; 0.3316 0.5013 0.0088; 0.4962 0.7523 0.9956; 0.3294 0.6766 0.2483; 0.5015 0.9197 0.2462; 0.5052 0.7532 0.5053; 0.3284 0.6700 0.7517; 0.5008 0.9171 0.7541; 0.6683 0.0003 0.9998; 0.8340 0.2490 0.0002; 0.6694 0.1642 0.2500; 0.8360 0.4110 0.2507; 0.6736 0.9978 0.4999; 0.8336 0.2488 0.4999; 0.6688 0.1604 0.7494; 0.8383 0.4157 0.7512; 0.6686 0.4962 0.0014; 0.8384 0.7530 0.9976; 0.8380 0.9204 0.2499; 0.6763 0.4994 0.5032; 0.8350 0.7505 0.5043; 0.6714 0.6697 0.7522; 0.8358 0.9174 0.7508", "Yb": "0.3331 0.9998 0.4936; 0.5001 0.4131 0.7488; 0.3296 0.5035 0.4821; 0.6667 0.6683 0.2455", "N": "0.0004 0.0042 0.1869; 0.1643 0.2511 0.1856; 0.9983 0.1641 0.4395; 0.1439 0.4092 0.4317; 0.0003 0.0016 0.6895; 0.1672 0.2506 0.6906; 0.9999 0.1671 0.9376; 0.1663 0.4176 0.9427; 0.9968 0.5014 0.1872; 0.1635 0.7501 0.1864; 0.9979 0.6636 0.4399; 0.1464 0.9117 0.4319; 0.0002 0.4995 0.6896; 0.1633 0.7528 0.6896; 0.0004 0.6656 0.9371; 0.1650 0.9165 0.9433; 0.3302 0.0024 0.1947; 0.5010 0.2442 0.1905; 0.3309 0.1856 0.4326; 0.5205 0.4092 0.4399; 0.3304 0.9956 0.7025; 0.4998 0.2286 0.6826; 0.3326 0.1670 0.9419; 0.4969 0.4159 0.9567; 0.3334 0.5014 0.2029; 0.4842 0.7602 0.1792; 0.3332 0.6921 0.4343; 0.5204 0.9111 0.4320; 0.3183 0.5083 0.6899; 0.4999 0.7502 0.6945; 0.3309 0.6662 0.9403; 0.5005 0.9193 0.9411; 0.6696 0.9997 0.1869; 0.8356 0.2466 0.1885; 0.6712 0.1623 0.4376; 0.8342 0.4135 0.4384; 0.6690 0.9956 0.6890; 0.8326 0.2493 0.6888; 0.6670 0.1668 0.9385; 0.8345 0.4147 0.9387; 0.6701 0.4835 0.1859; 0.8508 0.7599 0.1831; 0.6686 0.6656 0.4538; 0.8347 0.9144 0.4385; 0.6837 0.5072 0.6894; 0.8370 0.7526 0.6922; 0.6676 0.6667 0.9447; 0.8342 0.9186 0.9378"}}, "run_times": ["one phase's search with PET-MAD, and its r²SCAN+rVV10 relaxations in our DFT code, 6 runs (96 atoms): 97 to 308 s each on 8 vCPUs (AMD EPYC, AMD EPYC 9755, Intel Xeon).", "one route's r²SCAN+rVV10 relaxations and elastic bands in our DFT code, with starts and steps from PET-MAD (96 atoms): 997 s on 8 vCPUs (AMD EPYC).", "r²SCAN+rVV10 single points in our DFT code, with a search for lower electronic states and Bader charges (96 atoms): 1,125 s on 8 vCPUs (Intel Xeon).", "the phases, bands and saddle relaxed again in r²SCAN, in our DFT code, with steps from PET-MAD (96 atoms): 798 s on 8 vCPUs (Intel Xeon).", "r²SCAN single points in our DFT code, with a search for lower electronic states (96 atoms): 932 s on 8 vCPUs (Intel Xeon).", "the phases, bands and saddle relaxed again in PBEsol, in our DFT code, with steps from PET-MAD (96 atoms): 374 s on 8 vCPUs (AMD EPYC).", "PBEsol single points in our DFT code, with a search for lower electronic states (96 atoms): 331 s on 8 vCPUs (AMD EPYC).", "the phases, bands and saddle relaxed again in LDA, in our DFT code, with steps from PET-MAD (96 atoms): 556 s on 8 vCPUs (Intel Xeon).", "LDA single points in our DFT code, with a search for lower electronic states (96 atoms): 343 s on 8 vCPUs (Intel Xeon).", "HSE06 single points in our DFT code, with a search for lower electronic states (96 atoms): 2,048 s on 16 vCPUs (AMD EPYC)."]}